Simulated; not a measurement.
{"formula": "La2O3", "space_group": "Ia-3", "property": "point defect", "of": {"defect": "interstitial La"}, "method": {"name": "r²SCAN supercell at one k-point, searched from several starting structures in PBEsol, corrected for its size, and set against HSE06's band edges, with the energies of the states that are stable or nearly so from a larger supercell of 160 atoms", "program": "VASP 6.6.1, with our DFT code for the band edges and the permittivity, and pydefect 0.10.1 for the correction", "known_error": "This sort of defect wasn't checked systematically, but donors' levels deeper than 0.1 eV were 0.4 eV from measured ones on average, and anion vacancies' 0.6 eV; formation energies were 0.5 eV off for Schottky and Frenkel pairs, nearly all in halides, and a like calculation of neutral oxygen vacancies was 0.8 eV off; those tests had no larger supercell."}, "notes": ["The remaining notes are on the crystal's structure and ground state.", "The gap in r²SCAN is typically 20 to 30% too narrow, by our tests."], "caution": "Some of these results are doubtful; see the notes after them.", "values": {"host_band_gap_eV": 4.92, "stable_charges": null, "transition_levels": [{"charges": "+3/+2", "above_valence_band_eV": null, "below_conduction_band_eV": null}], "formation_energy_with_fermi_level_at_valence_band_top_eV": {"+3": -8.39, "+2": null}, "formation_energy_with_fermi_level_in_mid_gap_eV": -1.01, "growth_for_these_energies": {"favours_the_defect": "most", "chemical_potentials_from_elements_at_0_K_eV": {"La": 0.0}, "in_equilibrium_with": ["elemental La"]}, "opposite_growth": {"chemical_potentials_from_elements_at_0_K_eV": {"La": -7.55}, "in_equilibrium_with": ["O₂ gas at 1000 K and 1 bar"], "adds_to_formation_energy_eV": 7.55}, "unpaired_electrons": {"+3": 0, "+2": 1}}, "structure": {"cell": {"a": 11.379}, "sites": [["La", "8a", 0, 0, 0], ["La", "24d", 0.2789, 0, 0.25], ["O", "48e", 0.102, 0.1393, 0.6285]], "relaxed_in": "r²SCAN", "starting_structure": "a calculated one from the Materials Project"}, "ground_state": {"method": "r²SCAN", "program": "our DFT code", "energy_above_hull_meV_per_atom": 0, "magnetic_order": "none"}, "notes_on_the_results": {"notes": ["Charges from +3 to −3 were calculated, in a supercell of 80 atoms whose images lie 11.4 Å apart. There, at one mean-value k-point, away from Γ, VASP relaxed 25 defect structures with PBEsol, and then, with r²SCAN, the best at each charge that the defect held. A relaxation stops, often at its first step in the second functional, once it is predicted to gain under 4 meV more in the first or 8 meV in the second, and that gain is counted. One that runs out of steps may have up to 50 meV left. The size correction (after Kumagai and Oba) uses a static permittivity of 17.3.", "Aligned by the mean electrostatic potential, HSE06's valence-band top lies 0.67 eV below r²SCAN's, and its conduction-band bottom 0.35 eV above r²SCAN's, whose gap is 3.90 eV with the supercell's settings. Unless it is said below, a deep level stays put while those edges move, so its depth changes by that edge's shift.", "With r²SCAN, VASP also relaxed the states that are stable or nearly so in a larger supercell, of 160 atoms whose images lie 16.1 Å apart, and corrected them likewise. That changed their energies by −0.08 eV at +3, −0.01 eV at +2, −0.08 eV at +2 with the electron trapped, −0.05 eV at +1, −0.03 eV at 0, −0.02 eV at −1, −0.02 eV at −2 and 0.00 eV at −3. The results include those changes, while the structures, the relaxation that follows a capture and any other state's energy are the first cell's. Counting from the valence-band top, the first cell alone gave (+3/+2) at 3.60 eV; (+2/0) at 4.41 eV; (0/−2) at 4.54 eV. Not all of that is settled.", "At a charge of +3, it has 6 O at 2.32 to 2.59 Å, and one La atom has moved 0.8 Å away from it. At a charge of 0, with three unpaired electrons and 45% of the atoms' spin on one La, it has 6 O at 2.56 Å and 6 La at 3.06 Å. At a charge of −2, with three unpaired electrons and 32% of the atoms' spin on one La, it has 6 O at 2.52 to 2.59 Å and 5 La at 3.02 to 3.06 Å. At a charge of +2 the defect has the localised electron. 42% of its orbital is on one La, with 40% in all on four more La nearby. The first La's 6 bonds to O, of 2.31 to 2.69 Å, lengthen by between 0.02 and 0.09 Å.", "The following capture's numbers are only for information, and aren't settled, since the energy of one of its two charges isn't. At a charge of +2 the defect can capture a hole from the valence-band top, which frees 3.62 eV. The atoms then move, by 2.4 amu^½ Å in mass-weighted distance, and give 0.67 eV to phonons, so the emission peaks at 2.95 eV. Of that relaxation, 0.24 eV is the correction for the cell's size, mostly for the ions' polarisation beyond it. The motion and its forces are only those within the cell. By the forces that set off that motion, the phonons' mean energy is 49 meV, and so the Huang–Rhys factor is 14. That makes the band 0.43 eV wide at half its height in the cold, and 0.50 eV at 300 K. The two states' parabolas cross 3.2 eV up, which is the classical barrier to capture without light. Any error in HSE06's gap passes into these energies.", "Where La has a partly filled d or f shell, its levels are less sure, since r²SCAN misplaces such a shell. Much of the conduction-band bottom lies on La, whose 4f levels r²SCAN misplaces, so the defect's levels are less sure than usual.", "At a charge of +2 the electron settles on La, whose empty 4f levels r²SCAN puts too low, so that charge's energy and levels aren't settled. At a charge of 0 the electron settles on La, whose empty 4f levels r²SCAN puts too low, so that charge's energy and levels aren't settled. At a charge of −2 the electron settles on La, whose empty 4f levels r²SCAN puts too low, so that charge's energy and levels aren't settled. The closed shell at a charge of −1 came out unstable beside a stable open one, from whose structure it wasn't started. So a lower form or spin of it may have been missed, and its energy and levels aren't settled. Whether a charge more negative than +2 is stable isn't known, since that turns on an energy that this method can't give.", "These numbers aren't settled, and are only for information. The charges that came out stable are +3, +2, 0 and −2. With the Fermi level at the valence-band top, the formation energy came out at −4.77 eV at a charge of +2, −0.04 eV at +1, 4.08 eV at 0, 9.09 eV at −1, 13.17 eV at −2 and 18.12 eV at −3. A localised carrier's energy is from an orbital of the distorted cell without it, and moves with its band edge from r²SCAN to HSE06. Counted from the valence-band top, the runs put the level (+3/+2) at 3.62 eV, the level (+2/0) at 4.43 eV and the level (0/−2) at 4.55 eV.", "O₂ is taken as no richer than at 1000 K and 1 bar, and all else is at 0 K. With the Fermi level less than 2.80 eV above the valence-band top its energy is below zero, so it would form until it had pushed the Fermi level back.", "The size correction reaches 1.6 eV in the first supercell, so the energy at a charge of +3 is less sure. Each charge's spin was chosen in PBEsol, at a k-point that splits degenerate levels, so a higher one may be the true one. Only its likeliest places were calculated, so a lower one may have been missed. Only the nearest neighbours are listed, so longer bonds may be left out. HSE06 often makes so wide a gap too narrow, by a few tenths of an eV or, in the widest, by over 2 eV, so levels may lie further from one edge or both than is given, and one just inside the true gap may be missed. The edges' error also passes into the formation energies of charged states, and of those with a shallow or localised carrier.", "Another form of this crystal is 3 meV per atom lower, so this one may be unstable to a distortion that this supercell can't hold."]}, "run_times": {"this_property": ["Our DFT code, r²SCAN single point (40 atoms, 3×3×3 k-mesh): 14 s on 4 vCPUs (AMD EPYC).", "Our DFT code, HSE06 single point with band energies (40 atoms, 2×2×2 k-mesh, bands at 2 k-points): 3.7 min on 16 vCPUs (AMD EPYC).", "Our DFT code, r²SCAN single point with band energies (40 atoms, 3×3×3 k-mesh, bands at 4 k-points): 11 s on 16 vCPUs (AMD EPYC).", "Our DFT code, r²SCAN DFPT Γ-point phonons, permittivity and Born charges with their ground state (40 atoms, 3×3×3 k-mesh, further k-points of its own for the field's response): 2.3 min on 16 vCPUs (AMD EPYC).", "pydefect, finite-size charge corrections, 40 runs: 2 to 5 s each on 4 vCPUs, summing to 1.7 min.", "Its runs, timed or not, include those on the perfect crystal, and any on an element, but not those behind its hull of competing phases."]}}